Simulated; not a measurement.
{"formula": "La3YN4", "space_group": "P2/c", "property": "phonon spectrum", "method": {"name": "harmonic phonons by finite displacements in r²SCAN", "program": "Our DFT code for the forces and phonopy 4.13 for the interpolation, with our own scripts for the force constants and sums", "known_error": "In our tests of r²SCAN, 11 of 136 crystals with a measured structure had an imaginary mode, and in 7 crystals whose lowest mode was at 20i to 73i cm⁻¹, VASP's lay within 9 cm⁻¹ of it."}, "notes": ["The force constants are from frozen waves at 8 distinct wavevectors, on a superlattice that is at least 12 Å across.", "The LO–TO splitting is from Born charges and ε∞ found by perturbation theory in our DFT code with r²SCAN.", "The zone's boundary is listed only where a wave doubles the cell.", "The dispersion's lines are in the reciprocal axes of the conventional cell, and run from Γ up to the wave that doubles the primitive cell. A point with * is interpolated, which is least sure for the lowest branches, and can make a real mode imaginary. At ζ = 0 the longitudinal modes have their shift for that direction.", "A negative frequency is an imaginary one.", "Wavevectors q are in the reciprocal axes of the conventional cell."], "caution": "Some of these results are doubtful; see the notes after them.", "structure": {"cell": {"a": 6.376, "b": 7.37, "c": 6.369, "beta": 109.49}, "sites": [["La", "2e", 0, 0.1224, 0.25], ["La", "2e", 0, 0.6303, 0.25], ["La", "2f", 0.5, 0.3702, 0.25], ["Y", "2f", 0.5, 0.8762, 0.25], ["N", "4g", 0.2528, 0.361, 0.5099], ["N", "4g", 0.263, 0.1232, 0.9961]], "relaxed_in": "r²SCAN", "starting_structure": "a calculated one from the Alexandria database"}, "values": {"has_imaginary_modes": true, "most_imaginary_frequency_cm-1": -186, "most_imaginary_at": "Γ", "highest_frequency_cm-1": 509, "optical_frequencies_at_gamma_cm-1": [-186, -163, -152, 49, 76, 77, 83, 84, 87, 88, 91, 114, 120, 129, 134, 135, 142, 142, 146, 151, 154, 169, 177, 186, 212, 217, 234, 239, 243, 263, 266, 269, 271, 281, 284, 294, 300, 321, 322, 348, 355, 457, 466, 507, 508], "frequencies_at_zone_boundary_cm-1": {"q = (1/2, 0, 1/2)": [-75, -75, 29, 29, 72, 72, 76, 76, 85, 85, 94, 94, 96, 96, 116, 116, 123, 123, 137, 137, 142, 142, 162, 162, 163, 163, 179, 179, 197, 197, 233, 233, 235, 235, 250, 250, 274, 274, 292, 292, 328, 328, 449, 449, 461, 461, 508, 508], "q = (0, 1/2, 0)": [-35, -30, 39, 45, 67, 88, 97, 97, 100, 107, 107, 110, 116, 119, 123, 123, 124, 130, 135, 141, 149, 151, 161, 162, 190, 194, 196, 200, 210, 240, 243, 244, 245, 264, 274, 279, 282, 308, 327, 327, 347, 359, 428, 432, 444, 455, 484, 501], "q = (1/2, 0, 0)": [44, 45, 58, 58, 88, 89, 90, 98, 103, 107, 111, 117, 118, 122, 130, 133, 148, 150, 161, 165, 166, 166, 171, 179, 182, 189, 189, 197, 213, 217, 218, 231, 238, 254, 259, 267, 268, 299, 304, 314, 404, 415, 416, 419, 423, 428, 498, 502], "q = (0, 0, 1/2)": [46, 46, 57, 57, 90, 90, 97, 97, 98, 98, 111, 111, 123, 123, 132, 132, 154, 154, 161, 161, 169, 169, 176, 176, 186, 186, 193, 193, 219, 219, 225, 225, 241, 241, 247, 247, 295, 295, 309, 309, 411, 411, 417, 417, 424, 424, 500, 500], "q = (1/2, 1/2, 1/2)": [64, 64, 78, 78, 79, 79, 90, 90, 98, 98, 110, 110, 115, 115, 124, 124, 144, 144, 158, 158, 178, 178, 181, 181, 195, 195, 197, 197, 202, 202, 214, 214, 238, 238, 256, 256, 272, 272, 292, 292, 370, 370, 409, 409, 475, 475, 491, 491], "q = (1/2, 1/2, 0)": [65, 71, 71, 74, 81, 82, 85, 88, 99, 104, 114, 118, 121, 127, 128, 135, 151, 157, 158, 163, 166, 171, 173, 175, 180, 182, 198, 201, 209, 212, 215, 229, 238, 242, 251, 264, 275, 277, 294, 313, 400, 405, 410, 422, 452, 459, 478, 484], "q = (0, 1/2, 1/2)": [66, 66, 76, 76, 80, 80, 86, 86, 105, 105, 112, 112, 124, 124, 134, 134, 156, 156, 159, 159, 160, 160, 172, 172, 189, 189, 200, 200, 211, 211, 219, 219, 228, 228, 270, 270, 283, 283, 298, 298, 403, 403, 413, 413, 456, 456, 481, 481]}, "dispersion_cm-1": {"(ζ, 0, 0)": {"ζ = 0": [-163, -161, 0, 0, 0, 49, 76, 77, 83, 84, 87, 88, 91, 114, 120, 129, 134, 135, 138, 142, 146, 148, 154, 169, 177, 186, 212, 214, 234, 239, 243, 258, 265, 266, 271, 281, 284, 294, 300, 312, 322, 348, 355, 457, 457, 466, 507, 508], "ζ = 1/4*": [-106, -99, 51, 52, 76, 78, 84, 86, 87, 89, 92, 99, 108, 117, 117, 120, 122, 133, 135, 147, 160, 164, 177, 179, 190, 192, 198, 207, 226, 233, 238, 245, 253, 255, 261, 270, 290, 290, 296, 304, 340, 380, 383, 442, 451, 474, 488, 509], "ζ = 1/2": [44, 45, 58, 58, 88, 89, 90, 98, 103, 107, 111, 117, 118, 122, 130, 133, 148, 150, 161, 165, 166, 166, 171, 179, 182, 189, 189, 197, 213, 217, 218, 231, 238, 254, 259, 267, 268, 299, 304, 314, 404, 415, 416, 419, 423, 428, 498, 502]}, "(0, ζ, 0)": {"ζ = 0": [-186, -152, 0, 0, 0, 49, 76, 77, 83, 84, 87, 87, 91, 114, 120, 129, 134, 135, 135, 142, 146, 151, 154, 169, 177, 186, 212, 217, 234, 239, 243, 263, 264, 266, 269, 272, 284, 294, 300, 321, 322, 348, 355, 439, 466, 467, 508, 508], "ζ = 1/4*": [-144, -115, 31, 41, 63, 67, 74, 79, 90, 95, 96, 96, 103, 116, 120, 123, 135, 135, 136, 145, 146, 163, 166, 172, 181, 198, 212, 217, 232, 232, 235, 249, 255, 263, 269, 274, 282, 287, 304, 324, 325, 380, 386, 420, 469, 470, 489, 506], "ζ = 1/2": [-35, -30, 39, 45, 67, 88, 97, 97, 100, 107, 107, 110, 116, 119, 123, 123, 124, 130, 135, 141, 149, 151, 161, 162, 190, 194, 196, 200, 210, 240, 243, 244, 245, 264, 274, 279, 282, 308, 327, 327, 347, 359, 428, 432, 444, 455, 484, 501]}, "(0, 0, ζ)": {"ζ = 0": [-168, -163, 0, 0, 0, 49, 76, 77, 83, 84, 87, 88, 91, 114, 118, 129, 134, 135, 138, 142, 146, 150, 154, 169, 177, 186, 212, 216, 234, 239, 240, 260, 266, 268, 271, 281, 284, 294, 300, 309, 322, 348, 355, 455, 457, 466, 507, 508], "ζ = 1/4*": [-106, -101, 50, 51, 75, 76, 78, 85, 92, 93, 96, 100, 107, 112, 115, 117, 120, 133, 137, 150, 161, 165, 178, 178, 190, 197, 204, 208, 227, 233, 235, 239, 244, 255, 258, 266, 293, 294, 303, 310, 336, 380, 383, 443, 450, 472, 488, 509], "ζ = 1/2": [46, 46, 57, 57, 90, 90, 97, 97, 98, 98, 111, 111, 123, 123, 132, 132, 154, 154, 161, 161, 169, 169, 176, 176, 186, 186, 193, 193, 219, 219, 225, 225, 241, 241, 247, 247, 295, 295, 309, 309, 411, 411, 417, 417, 424, 424, 500, 500]}}, "density_of_states": {"bin_width_cm-1": 40, "percent_of_modes": [1, 8, 19, 14, 13, 12, 9, 6, 2, 2, 3, 5, 4], "percent_imaginary": 1.9}, "mean_frequency_cm-1": null, "zero_point_energy_meV_per_atom": null, "vibrational_entropy_J_per_K_mol_atoms": null, "isochoric_heat_capacity_J_per_K_mol_atoms": null}, "ground_state": {"method": "r²SCAN", "program": "our DFT code", "energy_above_hull_meV_per_atom": 44, "magnetic_order": "none"}, "notes_on_the_results": {"notes": ["There are imaginary modes at 3 of the 8 wavevectors that were calculated. The lowest calculated mode is 186i cm⁻¹ at Γ. It has 90% of its kinetic energy on N. N moves furthest. So the crystal would distort at 0 K, unless zero-point motion prevents it. Heat can make such a structure stable, which harmonic phonons can't show.", "The optical frequencies at Γ are without the shift of the longitudinal modes, which takes none above the highest.", "The sums over the modes don't count as values, since they need every mode to be real. With every imaginary mode, which is 1.9% of all, taken as a real one of the same size, the sums over the zone give a mean frequency of 209 cm⁻¹, a zero-point energy of 38.9 meV per atom, and at 298 K an entropy of 30.5 and a heat capacity of 22.5 J/(K·mol of atoms).", "The remaining notes are on the crystal's structure and ground state.", "In r²SCAN, a gap as narrow as this crystal's is often half the real one, or less."]}, "run_times": {"this_property": ["Our DFT code, r²SCAN single point, 115 runs: from 16 s (16 atoms, 256 k-points) to 2.0 min (32 atoms, 128 k-points) on 16 vCPUs, summing to 1.7 h.", "Our DFT code, r²SCAN DFPT permittivity and Born charges with their ground state (16 atoms, 128 k-points, further k-points of its own for the field's response): 2.0 min on 16 vCPUs (AMD EPYC).", "phonopy, phonon spectrum and thermal properties from given force constants (16 atoms): 10 s on 4 vCPUs (Intel Xeon).", "phonopy, phonon density of states from given force constants (16 atoms): 3 s on 4 vCPUs (Intel Xeon).", "phonopy, phonon dispersion from given force constants (16 atoms): 1 s on 4 vCPUs (Intel Xeon).", "Together these used 28 vCPU-hours."]}}